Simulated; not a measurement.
{"formula": "ScAlCO", "space_group": "P6_3mc", "property": "point defect", "of": {"defect": "Mg on Sc's site"}, "method": {"name": "r²SCAN supercell at one k-point, searched from several starting structures in PBEsol, relaxed in VASP, given its energies by single points in our DFT code, corrected for its size, and set against HSE06's band edges", "program": "VASP 6.6.1 for the supercells' structures, with our DFT code for their energies, our DFT code for the band edges and the permittivity, and pydefect 0.10.1 for the correction", "known_error": "Twenty-four acceptors' levels were 0.26 eV from measured ones on average, and mostly too deep; formation energies were 0.5 eV off for Schottky and Frenkel pairs, nearly all in halides, and a like calculation of neutral oxygen vacancies was 0.8 eV off. All those tests but the oxygen vacancies' had VASP's energies for the supercells, and not our DFT code's. The cells weren't relaxed again in our DFT code, which would usually change the energies only slightly."}, "notes": ["Charges from +1 to −1 were calculated, in a supercell of 72 atoms whose images lie 9.7 Å apart. There, at one mean-value k-point, away from Γ, VASP relaxed eight defect structures with PBEsol, and then, with r²SCAN, the best at each charge that the defect held. A relaxation stops, often at its first step in the second functional, once it is predicted to gain under 4 meV more in the first or 8 meV in the second, and that gain is counted. One that runs out of steps may have up to 50 meV left. The size correction (after Kumagai and Oba) uses a static permittivity of 13 to 22 by axis.", "The remaining notes are on the crystal's structure and ground state.", "The gap in r²SCAN is typically 20 to 30% too narrow, by our tests."], "caution": "Some of these results are doubtful; see the notes after them.", "structure": {"cell": {"a": 3.245, "c": 10.177}, "sites": [["Sc", "2b", "1/3", "2/3", 0], ["Al", "2a", 0, 0, 0.2167], ["C", "2b", "1/3", "2/3", 0.6381], ["O", "2a", 0, 0, 0.3932]], "relaxed_in": "r²SCAN", "starting_structure": "a calculated one from the Materials Project"}, "values": {"host_band_gap_eV": 2.17, "stable_charges": null, "transition_levels": [{"charges": "0/-1", "above_valence_band_eV": null, "below_conduction_band_eV": null}], "formation_energy_with_fermi_level_at_valence_band_top_eV": {"0": 1.93, "-1": 1.98}, "formation_energy_with_fermi_level_in_mid_gap_eV": 0.9, "growth_for_these_energies": {"favours_the_defect": "most", "chemical_potentials_from_elements_at_0_K_eV": {"Mg": -0.67, "Sc": -1.94}, "in_equilibrium_with": ["elemental C", "solid ScAl₃C₃ from the Materials Project", "solid MgO from the Materials Project", "solid MgAl₂O₄ from the Materials Project"]}, "unpaired_electrons": {"0": 1, "-1": 0}}, "ground_state": {"method": "r²SCAN", "program": "our DFT code", "energy_above_hull_meV_per_atom": 0, "magnetic_order": "none"}, "notes_on_the_results": {"notes": ["Aligned by the mean electrostatic potential, HSE06's valence-band top lies 0.36 eV below r²SCAN's, and its conduction-band bottom 0.29 eV above r²SCAN's, whose gap is 1.52 eV with the supercell's settings. Unless it is said below, a deep level stays put while those edges move, so its depth changes by that edge's shift.", "The formation energies and levels are from single points in our DFT code with r²SCAN, at the same k-point, on the structures that VASP relaxed: the perfect cell's and the defect's at charges of +1, 0 and −1. The elements' energies are our DFT code's too, as the chemical potentials are. The structures, the spins and the orbitals that decide which states count are VASP's. So are r²SCAN's own gap and band edges above.", "At a charge of 0 the hole has a wide orbital made of the band's own states, so that hole's energy is counted from the valence-band top, and moves with it from r²SCAN to HSE06.", "At a charge of −1, it has 3 O at 2.13 Å and 3 C at 2.43 Å, where Sc had 3 O at 2.17 Å and 3 C at 2.34 Å. At a charge of 0, with one unpaired electron, it has 3 O at 2.12 Å and 3 C at 2.44 Å, where Sc had 3 O at 2.17 Å and 3 C at 2.34 Å.", "O₂ is taken as no richer than at 1000 K and 1 bar, and all else is at 0 K. With the Fermi level less than 0.19 eV below the conduction-band bottom its energy is below zero, so it would form until it had pushed the Fermi level back.", "The level (0/−1) is probably shallow, since nearly all of its depth is the correction for the cell's size. Only the nearest neighbours are listed, so longer bonds may be left out.", "With two or more holes, this defect may have a lower structure than the search found, since two O atoms can then bond, and not every pair was tried. So the values that this is likeliest to change aren't given, and the others are for the structures that were found."]}, "run_times": {"this_property": ["Our DFT code, r²SCAN single point, 5 runs: from 4 s (8 atoms, 147 k-points) to 35 s (72 atoms, 1 k-point, spin-polarised) on 4 vCPUs (Intel Xeon), summing to 91 s.", "Our DFT code, HSE06 single point with band energies (8 atoms, 147 k-points, bands at 2 k-points): 23 s on 16 vCPUs (AMD EPYC).", "Our DFT code, r²SCAN single point with band energies (8 atoms, 243 k-points, bands at 4 k-points): 5 s on 4 vCPUs (AMD EPYC).", "Our DFT code, r²SCAN DFPT Γ-point phonons, permittivity and Born charges with their ground state (8 atoms, 243 k-points, 576-point k-mesh for the density and further k-points of its own for the field's response): 21 s on 16 vCPUs (AMD EPYC).", "pydefect, finite-size charge corrections, 9 runs: 2 to 3 s each on 4 vCPUs (AMD EPYC), summing to 26 s.", "Its runs, timed or not, include those on the perfect crystal, and any on an element, but not those behind its hull of competing phases."]}}